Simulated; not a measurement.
{"formula": "BaYCu2O5", "space_group": "P4/mmm", "property": "altermagnetism and spin splitting", "method": {"name": "r²SCAN", "program": "dft", "known_error": "Its classing of a given order agreed with a second analysis for all 137 antiferromagnets in our tests, so it is as sure as the calculated order and structure."}, "notes": ["These values belong to the calculated collinear order, which may well not be the real one, and another order would have others.", "The remaining notes are on the crystal's structure and ground state.", "Without a U, r²SCAN can turn an insulating oxide or halide with moments into a metal.", "r²SCAN can give a metal moments that are too large, or that the real one lacks, and can choose the wrong order."], "caution": "The crystal's structure or ground state is in some doubt; see the notes after the results.", "structure": {"cell": {"a": 3.86, "c": 7.473}, "sites": [["Ba", "1a", 0, 0, 0], ["Y", "1b", 0, 0, 0.5], ["Cu", "2h", 0.5, 0.5, 0.2682], ["O", "1c", 0.5, 0.5, 0], ["O", "4i", 0, 0.5, 0.3111]], "relaxed_in": "r²SCAN", "starting_structure": "a calculated one from the Alexandria database"}, "values": {"is_altermagnet": false, "largest_spin_moment_within_a_sphere_μB": 0.64}, "ground_state": {"method": "r²SCAN", "program": "dft", "energy_above_hull_meV_per_atom": 23, "magnetic_order": "antiferromagnetic"}, "notes_on_the_results": {"notes": ["In the calculated order, spins are opposed in all of the Cu–Cu pairs at 3.46 Å and in all at 3.86 Å. The real crystal's pattern can be another.", "It isn't an altermagnet, since a translation takes one spin's atoms to the other's, which makes the two spins' bands the same at every k-point. None of the orders that were searched is one.", "The remaining notes are on the crystal's structure and ground state.", "The Cu ions lie on a symmetry axis and, by a rough count from the net moment, may have their d level partly filled, and no run started from a Jahn–Teller distortion that alternates from ion to ion. So r²SCAN could have missed a gap that needs such a distortion, or an order of the orbitals or charges."]}}